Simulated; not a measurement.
{"formula": "KScSn2Br8", "space_group": "P2/m", "property": "Bader charges", "method": {"name": "r²SCAN+rVV10, with Bader's analysis of the density", "program": "our DFT code", "known_error": "In our tests on over 100 crystals, our DFT code's and VASP's mean charges of an element differed by 0.01 e in the median, and by about 0.3 e at most, in perchlorates, where our DFT code's match a calculation with all the electrons."}, "notes": ["Sites are numbered by element in the order of the structure's list, and are given only where an element's atoms differ by 0.05 e or more.", "A Bader charge is not an oxidation state: in a salt it's usually smaller, and in an alloy it also counts how the atoms share the space.", "Our own script averages the atoms' charges, and gives any maximum of the density on a bond between two like atoms of a non-metal or metalloid to those atoms.", "The values leave out spin–orbit coupling.", "The remaining notes are on the crystal's structure and ground state.", "The gap of a halide in r²SCAN+rVV10 is typically 25 to 35% too narrow, by our tests."], "structure": {"cell": {"a": 6.582, "b": 8.723, "c": 6.998, "beta": 91.5}, "sites": [["K", "1a", 0, 0, 0], ["Sc", "1b", 0, 0.5, 0], ["Sn", "2l", 0.5, 0.2546, 0.5], ["Br", "2m", 0.2635, 0, 0.628], ["Br", "2n", 0.2145, 0.5, 0.6818], ["Br", "4o", 0.2467, 0.2859, 0.144]], "relaxed_in": "r²SCAN+rVV10", "starting_structure": "a calculated one from the Alexandria database"}, "values": {"mean_charges_e": {"K": 0.84, "Sc": 1.92, "Sn": 1.23, "Br": -0.65}, "charges_of_unlike_sites_e": {"Br1": -0.62, "Br2": -0.65, "Br3": -0.67}, "mean_basin_volumes_Å3": {"K": 20.7, "Sc": 10.5, "Sn": 24.2, "Br": 39.5}}, "ground_state": {"method": "r²SCAN+rVV10", "program": "our DFT code", "energy_above_hull_meV_per_atom": 71, "magnetic_order": "none"}, "run_times": {"this_property": ["Our DFT code, r²SCAN+rVV10 single point with Bader charges (12 atoms, 96 k-points): 11 s on 16 vCPUs (Intel Xeon)."]}}